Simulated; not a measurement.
{"formula": "Rb2ZrSi3O9", "space_group": "P6_3/m", "property": "relaxed structure and formation energy", "method": {"name": "r²SCAN", "program": "dft", "known_error": "On oxides and halides in our tests, it missed measured formation enthalpies by 0.07 eV per atom and volumes by 1% on average. Its competing phases and elements may have used any of our builds. Put on one zero, their energies agreed within 0.13 meV per atom in nine of ten, but about one magnetic run in fifty ended in another state."}, "notes": ["A learned potential took the relaxation's first steps, and DFT finished it. No distortion of lower symmetry was looked for, except any that an order of spins or orbitals brings, so the crystal may be unstable against one.", "The hull is built from a list of measured and predicted phases of these elements, in the same method. Most of those were relaxed by a learned potential and then loosely by DFT, which in a few left the potential's cell as it was.", "In our tests the cohesive energies of 22 transition metals missed by 0.4 eV per atom on average, and a compound carries its elements' errors in proportion.", "A label such as O1 counts that element's sites, in the structure's order.", "The formation energy is relative to bcc Rb, ω-Zr (lower in r²SCAN than its usual form), diamond Si and O₂ molecules.", "Our list of phases has no other structure of this formula, so none was compared.", "The gap in r²SCAN is typically 20 to 30% too narrow, by our tests."], "structure": {"cell": {"a": 7.065, "c": 10.265}, "sites": [["Rb", "4f", "1/3", "2/3", 0.0589], ["Zr", "2b", 0, 0, 0], ["Si", "6h", 0.3873, 0.1359, 0.25], ["O", "6h", 0.4948, 0.4035, 0.25], ["O", "12i", 0.034, 0.777, 0.6172]], "relaxed_in": "r²SCAN", "before_relaxation": {"source": "a guess, made by putting other elements into another crystal's structure, and relaxing or resizing it with learned potentials", "space_group": "P6_3/m", "cell": {"a": 7.071, "c": 10.251}, "sites": [["Rb", "4f", "1/3", "2/3", 0.0605], ["Zr", "2b", 0, 0, 0], ["Si", "6h", 0.3875, 0.1366, 0.25], ["O", "6h", 0.4951, 0.4041, 0.25], ["O", "12i", 0.0345, 0.7773, 0.6172]]}}, "values": {"formation_energy_eV_per_atom": -3.069, "energy_above_hull_meV_per_atom": 0, "cohesive_energy_eV_per_atom": 6.19, "band_gap_eV": 5.63, "gap_is_direct": false, "least_direct_gap_eV": 5.77, "density_g_per_cm3": 3.67, "volume_Å3_per_atom": 14.79, "magnetic_order": "none", "dimensions_of_bonding": 3, "is_polar": false, "nearest_neighbours_Å": {"Si–O": 1.6, "Zr–O": 2.09, "Rb–O": 2.96}, "neighbours": {"Rb": "12 O at 2.96 to 3.52 Å", "Zr": "6 O at 2.09 Å [ZrO₆ octahedron]", "Si": "4 O (2 at 1.60, 1 at 1.65 and 1 at 1.66 Å) [SiO₄ tetrahedron, angles 106 to 117°]", "O1": "2 Si at 1.65 and 1.66 Å (134° apart) and 4 Rb (2 at 3.28 and 2 at 3.52 Å)", "O2": "1 Si at 1.60 Å, 1 Zr at 2.09 Å (Si–O–Zr 144°) and 2 Rb at 2.96 and 3.16 Å"}, "shortest_distances_of_other_pairs_Å": {"Si–Si": 3.04, "Zr–Si": 3.52, "Rb–Si": 3.63, "Rb–Rb": 3.92}, "lowest_mixture_of_other_formulas": [{"formula": "Rb2ZrSi2O7", "space_group": "P2_1/m", "share_of_atoms": 0.6, "formation_energy_eV_per_atom": -3.042, "structure_is_by_analogy": true}, {"formula": "Rb2ZrSi6O15", "space_group": "Cc", "share_of_atoms": 0.4, "formation_energy_eV_per_atom": -3.048, "structure_is_by_analogy": true}], "energy_above_that_mixture_meV_per_atom": -24}, "notes_on_the_results": {"notes": ["Through its 6 O, Zr shares corners with 6 Si. Through its 4 O, Si shares corners with 2 Zr and 2 Si (Si–O–Si 134°). That count leaves out Rb.", "The relaxed crystal is itself among the listed phases, one built by analogy with a form of Rb₂HfSi₃O₉.", "No moments survive from a start with parallel spins.", "The band gap is indirect, from M to Γ. The least direct gap lies at M."]}, "run_times": {"relaxation_and_ground_state": ["The learned potential PET-MAD, first guess at the structure, which DFT may not use (30 atoms): 12 s on 4 vCPUs (Intel Xeon).", "r²SCAN single point, 2 runs (30 atoms): 6 s (108 k-points) and 8 s (48 k-points, spin-polarised) on 16 vCPUs (AMD EPYC).", "r²SCAN relaxation (30 atoms, 48 k-points, 4 steps): 7 s on 16 vCPUs (Intel Xeon).", "r²SCAN single point with band energies, 2 runs (30 atoms, 48 k-points): 8 s (bands at 10 k-points) and 20 s (bands at 25 k-points) on 16 vCPUs (Intel Xeon).", "Together these used 14 vCPU-minutes."]}}